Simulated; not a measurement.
{"formula": "TiRuO4", "space_group": "Cmmm", "property": "Bader charges", "method": {"name": "r²SCAN, with Bader's analysis of the density", "program": "our DFT code", "known_error": "In our tests on over 100 crystals, our DFT code's and VASP's mean charges of an element differed by 0.01 e in the median, and by about 0.3 e at most, in perchlorates, where our DFT code's match a calculation with all the electrons."}, "notes": ["Sites are numbered by element in the order of the structure's list, and are given only where an element's atoms differ by 0.05 e or more.", "A Bader charge is not an oxidation state: in a salt it's usually smaller, and in an alloy it also counts how the atoms share the space.", "Our own script averages the atoms' charges, and gives any maximum of the density on a bond between two like atoms of a non-metal or metalloid to those atoms.", "Electrons between the atoms, as in an electride, count as an atom's unless the density has a maximum there.", "The remaining notes are on the crystal's structure and ground state.", "Without a U, r²SCAN can turn an insulating oxide or halide with moments into a metal.", "r²SCAN can give a metal moments that are too large, or that the real one lacks, and can choose the wrong order."], "caution": "The crystal's structure or ground state is in some doubt; see the notes after the results.", "structure": {"cell": {"a": 6.427, "b": 6.457, "c": 3.051}, "sites": [["Ti", "2a", 0, 0, 0], ["Ru", "2c", 0.5, 0, 0.5], ["O", "4h", 0.1941, 0, 0.5], ["O", "4i", 0, 0.3041, 0]], "relaxed_in": "r²SCAN", "starting_structure": "a calculated one from the Alexandria database"}, "values": {"mean_charges_e": {"Ti": 2.36, "Ru": 1.94, "O": -1.08}, "charges_of_unlike_sites_e": {"O1": -1.12, "O2": -1.03}, "mean_basin_volumes_Å3": {"Ti": 7.0, "Ru": 10.5, "O": 11.4}}, "ground_state": {"method": "r²SCAN", "program": "our DFT code", "energy_above_hull_meV_per_atom": 62, "magnetic_order": "antiferromagnetic"}, "notes_on_the_results": {"notes": ["The remaining notes are on the crystal's structure and ground state.", "Against the structure on which the magnetic orders were first compared, the lowest one's relaxation strains the crystal by up to 3.0%.", "The ground state leaves out spin–orbit coupling, which is strong on Ru, and can change or remove the moments, and with them the order and any gap."]}, "run_times": {"this_property": ["Our DFT code, r²SCAN single point with Bader charges (12 atoms, 720 k-points, spin-polarised): 17 s on 16 vCPUs (AMD EPYC)."]}}